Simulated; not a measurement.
{"formula": "Co5Ge2", "space_group": "P6_3cm", "property": "Bader charges", "method": {"name": "r²SCAN, with Bader's analysis of the density", "program": "our DFT code", "known_error": "In our tests on over 100 crystals, our DFT code's and VASP's mean charges of an element differed by 0.01 e in the median, and by about 0.3 e at most, in perchlorates, where our DFT code's match a calculation with all the electrons."}, "notes": ["Sites are numbered by element in the order of the structure's list, and are given only where an element's atoms differ by 0.05 e or more.", "A Bader charge is not an oxidation state: in a salt it's usually smaller, and in an alloy it also counts how the atoms share the space.", "Our own script averages the atoms' charges, and gives any maximum of the density on a bond between two like atoms of a non-metal or metalloid to those atoms.", "Electrons between the atoms, as in an electride, count as an atom's unless the density has a maximum there.", "The remaining notes are on the crystal's structure and ground state.", "r²SCAN puts the magnetic metals Cr, Fe and Co too low in energy beside many of their compounds, so one that has been made can seem unstable, most of all where that element is among its competing phases.", "r²SCAN can give a metal moments that are too large, or that the real one lacks, and can choose the wrong order."], "values": {"mean_charges_e": {"Co": 0.02, "Ge": -0.06}, "charges_of_unlike_sites_e": {"Co1": -0.04, "Co2": -0.02, "Co3": 0.11, "Co4": -0.1, "Co5": -0.07, "Co6": 0.21, "Ge1": -0.04, "Ge2": 0.0, "Ge3": -0.1}, "mean_basin_volumes_Å3": {"Co": 11.0, "Ge": 13.3}}, "structure": {"cell": {"a": 6.798, "c": 12.238}, "sites": [["Co", "2a", 0, 0, 0], ["Co", "4b", "1/3", "2/3", 0.1394], ["Co", "6c", 0.296, 0, 0.1784], ["Co", "6c", 0.3113, 0, 0.3824], ["Co", "6c", 0.3561, 0, 0.7726], ["Co", "6c", 0.3686, 0, 0.9765], ["Ge", "2a", 0, 0, 0.295], ["Ge", "4b", "1/3", "2/3", 0.3425], ["Ge", "6c", 0.3278, 0, 0.5767]], "relaxed_in": "r²SCAN", "starting_structure": "a guess, made by putting other elements into another crystal's structure, and relaxing or resizing it with learned potentials"}, "ground_state": {"method": "r²SCAN", "program": "our DFT code", "energy_above_hull_meV_per_atom": 81, "magnetic_order": "ferromagnetic"}, "run_times": {"this_property": ["Our DFT code, r²SCAN single point with Bader charges (42 atoms, 256 k-points, spin-polarised): 12 min on 16 vCPUs (Intel Xeon)."]}}